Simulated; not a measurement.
{"guest": "I", "face": "Rh(211)", "about": "I in place of Rh, from the face inwards. That bears on whether it gathers at the face of a growing film of Rh, or is buried in it. The face was cut from the crystal with a = 3.81 Å. It has (111) terraces three atoms wide, between (100) steps. In r²SCAN+rVV10 a thinner clean slab has a lower magnetic state, which isn't used.", "method": "Plane-wave PAW DFT in VASP 6.6.1, with its usual datasets at 450 eV. rev-vdW-DF2 made the structures, from the proposals of the learned potential PET-MAD. RPBE, BEEF-vdW and r²SCAN+rVV10 are single points on those, with all lengths scaled to each one's own lattice. The face is an ideal one, in a small cell with no other defect, and energies are electronic unless they say otherwise. The slab is Rh56, 10.0 Å thick with its lowest 16 atoms held, in a cell of 0.71 nm² by 23.6 Å. Its k-mesh is 3×3 for structures and 4×4 shifted for energies, which are extrapolated from a Gaussian smearing of 0.2 eV, and have a dipole correction. The slab's runs have no spin, and each state was tested for a magnet from one start in rev-vdW-DF2. Against rev-vdW-DF2's, lengths are +1.2% in RPBE, +1.2% in BEEF-vdW, -0.3% in r²SCAN+rVV10. The guest is counted from HI less ½ H2, in the gas, and the atom that it replaces from solid Rh.", "search": "One Rh atom was replaced in each of 4 of its planes. At each site, PET-MAD relaxed 32 starts up to 1.5 Å off the site, and DFT the lowest one or two that stayed within 2.4 Å of it and left the other atoms on theirs. Any structure in which whole planes of the film had slid was set aside, even if lower, since these values are for the unfaulted film. The guest may be lower between the atoms, on top of the face, or where a neighbour has filled the site, none of which is sought here, and nor is any barrier.", "known_errors": ["Our check against measurements, mostly quoted ones, had only lone atoms in pure metals, with no halogen and only two on a lattice site. It added the interstitials' zero-point energies. For the deepest H's energy against the enthalpy of solution in the bulk, in 14 cases (H), rev-vdW-DF2 was off by a mean 0.11 eV (24% of their mean size), and by 21% in the changes between them, which met our mark. The first figure is 42% in RPBE, 52% in BEEF-vdW and 23% in r²SCAN+rVV10. For the face's state against the deepest, beside the enthalpy of segregation, in 15 cases (C, S, Si and H), rev-vdW-DF2 was off by a mean 0.29 eV (23% of their mean size), and by 56% in the changes between them, which missed our mark. The first figure is 25% in RPBE, 25% in BEEF-vdW and 30% in r²SCAN+rVV10. Those on a lattice site were off by 0.70 eV (50%) and 0.75 eV (79%), against measurements that we had marked beforehand as weak.", "In random samples, the differences between a case's states and tops moved by a mean 0.01 eV (1% of their mean size) and at most 0.10 eV, in 174 cases, with two more k-points each way in rev-vdW-DF2. Lone atoms' formation energies then moved by a mean 0.01 eV (1% of their mean size) and at most 0.14 eV, in 171 cases. The Bader charges' grid wasn't tested.", "Our DFT code, a second code with its own datasets, differed on the energies between states and tops by a mean 0.02 eV (1% of their mean size) and at most 0.14 eV, in 122 cases, and in r²SCAN+rVV10 by a mean 0.02 eV (1% of their mean size) and at most 0.15 eV, in 122 cases. It didn't repeat the formation energies.", "On lattice sites, a larger slab moved those differences in rev-vdW-DF2 by a mean 0.11 eV (13% of their mean size) and at most 0.53 eV, in 18 cases, and the formation energies by a mean 0.09 eV (5% of their mean size) and at most 0.59 eV, in 20 cases.", "Between the atoms, a larger slab moved those differences in rev-vdW-DF2 by a mean 0.08 eV (4% of their mean size) and at most 0.37 eV, in 9 cases, and the formation energies by a mean 0.05 eV (4% of their mean size) and at most 0.20 eV, in 9 cases.", "With three times the starts, on the same potential, 1 of 119 states and 1 of 15 tops were new or over 0.05 eV lower."], "sites": [{"site_under_the_outermost_atoms_Å": 0.0, "the_guest_lies": "beside or over the vacancy, rather than in it", "formation_energy_eV": {"rev-vdW-DF2": -2.16, "RPBE": -1.47, "BEEF-vdW": -1.86, "r²SCAN+rVV10": -2.29, "range": "0.82 eV, 42% of their mean size", "signs": "agree"}, "energy_over_that_at_4.5_Å_eV": {"rev-vdW-DF2": -4.51, "RPBE": -4.39, "BEEF-vdW": -4.22, "r²SCAN+rVV10": -4.9, "range": "0.68 eV, 15% of their mean size", "signs": "agree"}, "in_rev-vdW-DF2": {"move_off_the_site_Å": 1.27, "height_over_the_clean_face's_outermost_atoms_Å": 1.1, "nearest_neighbours_Å": {"Rh": [2.73, 2.73, 2.98, 3.0]}, "bader_charge_e": -0.08, "largest_move_of_a_film_atom_Å": 0.06, "it_and_its_neighbours_Å": "I 0.00 0.00 1.10; Rh -2.04 -0.08 -0.71; Rh -0.32 2.03 -0.71; Rh -1.20 -2.51 0.02; Rh 2.23 1.69 0.02"}}, {"site_under_the_outermost_atoms_Å": 0.7, "the_guest_lies": "beside or over the vacancy, rather than in it", "formation_energy_eV": {"rev-vdW-DF2": -1.22, "RPBE": -0.66, "BEEF-vdW": -1.04, "r²SCAN+rVV10": -1.32, "range": "0.66 eV, 62% of their mean size", "signs": "agree"}, "energy_over_that_at_4.5_Å_eV": {"rev-vdW-DF2": -3.58, "RPBE": -3.58, "BEEF-vdW": -3.41, "r²SCAN+rVV10": -3.93, "range": "0.52 eV, 14% of their mean size", "signs": "agree"}, "in_rev-vdW-DF2": {"move_off_the_site_Å": 1.98, "height_over_the_clean_face's_outermost_atoms_Å": 1.23, "nearest_neighbours_Å": {"Rh": [2.61, 2.61]}, "bader_charge_e": -0.06, "largest_move_of_a_film_atom_Å": 0.05, "it_and_its_neighbours_Å": "I 0.00 0.00 1.23; Rh 0.56 -2.22 -0.01; Rh 2.30 -0.06 -0.01"}}, {"site_under_the_outermost_atoms_Å": 2.2, "the_guest_lies": "in the site", "formation_energy_eV": {"rev-vdW-DF2": 1.98, "RPBE": 2.54, "BEEF-vdW": 1.99, "r²SCAN+rVV10": 2.19, "range": "0.56 eV, 26% of their mean size", "signs": "agree"}, "energy_over_that_at_4.5_Å_eV": {"rev-vdW-DF2": -0.38, "RPBE": -0.38, "BEEF-vdW": -0.37, "r²SCAN+rVV10": -0.42, "range": "0.05 eV, 13% of their mean size", "signs": "agree"}, "in_rev-vdW-DF2": {"move_off_the_site_Å": 0.21, "height_over_the_clean_face's_outermost_atoms_Å": -2.03, "nearest_neighbours_Å": {"Rh": [2.6, 2.6, 2.7, 2.73, 2.73, 2.74, 2.74, 2.8, 2.83, 2.83, 2.9, 2.9]}, "bader_charge_e": 0.41, "largest_move_of_a_film_atom_Å": 0.17, "it_and_its_neighbours_Å": "I 0.00 0.00 -2.03; Rh -0.97 -1.06 0.15; Rh 0.84 1.16 0.15; Rh -1.78 1.46 -0.61; Rh 0.86 -2.50 -1.34; Rh 2.62 -0.35 -1.34; Rh 1.72 2.12 -2.21; Rh -1.74 -2.11 -2.21; Rh 1.70 -1.39 -3.77; Rh -0.91 2.50 -3.00; Rh -2.63 0.39 -3.00; Rh -0.90 -1.04 -4.58; Rh 0.84 1.09 -4.58"}}, {"site_under_the_outermost_atoms_Å": 4.5, "the_guest_lies": "in the site", "formation_energy_eV": {"rev-vdW-DF2": 2.35, "RPBE": 2.92, "BEEF-vdW": 2.37, "r²SCAN+rVV10": 2.61, "range": "0.57 eV, 22% of their mean size", "signs": "agree"}, "in_rev-vdW-DF2": {"move_off_the_site_Å": 0.03, "height_over_the_clean_face's_outermost_atoms_Å": -4.51, "nearest_neighbours_Å": {"Rh": [2.74, 2.74, 2.74, 2.75, 2.75, 2.75, 2.75, 2.76, 2.76, 2.76, 2.76, 2.78]}, "bader_charge_e": 0.34, "largest_move_of_a_film_atom_Å": 0.11, "it_and_its_neighbours_Å": "I 0.00 0.00 -4.51; Rh 1.74 -1.42 -6.09; Rh -2.60 0.35 -5.30; Rh -0.87 2.48 -5.30; Rh -0.85 -1.07 -6.90; Rh 0.88 1.05 -6.90; Rh -0.85 -1.07 -2.12; Rh 0.88 1.05 -2.12; Rh 0.87 -2.48 -3.70; Rh 2.61 -0.35 -3.70; Rh -1.75 -2.14 -4.51; Rh 1.75 2.14 -4.51; Rh -1.76 1.43 -2.90"}}], "doubts": ["Some of these results are doubtful; see the notes after them."], "notes_on_the_results": {"doubts": ["The state at 0.7 Å isn't the lowest that was found. A structure with the guest over 2.4 Å from the site lies 0.26 eV lower, in rev-vdW-DF2 on the structures' mesh, and such structures weren't sought for themselves.", "The state at 2.2 Å isn't the lowest that was found. A structure with one of the film's atoms moved by over 1.5 Å lies 2.82 eV lower, in rev-vdW-DF2 on the structures' mesh, and such structures weren't sought for themselves."]}, "run_times": ["rev-vdW-DF2 single points on a crystal at several volumes in VASP (1 atoms): 361 s on 16 vCPUs (AMD EPYC).", "RPBE single points on a crystal at several volumes in VASP (1 atoms): 28 s on 16 vCPUs (Intel Xeon).", "BEEF-vdW single points on a crystal at several volumes in VASP (1 atoms): 242 s on 16 vCPUs (Intel Xeon).", "r²SCAN+rVV10 single points on a crystal at several volumes in VASP (1 atoms): 82 s on 16 vCPUs (AMD EPYC).", "a search with the learned potential PET-MAD, 5 runs (56 atoms): 77 to 108 s each on 16 vCPUs (AMD EPYC, Intel Xeon).", "rev-vdW-DF2 relaxation of a slab in VASP, with the learned potential PET-MAD choosing the steps, 10 runs (56 atoms): 1,130 to 3,773 s each on 16 vCPUs (AMD EPYC, Intel Xeon).", "rev-vdW-DF2 single point on a slab in VASP, with Bader's charges by critic2, 6 runs (56 atoms): 820 to 1,793 s each on 16 vCPUs (AMD EPYC, Intel Xeon).", "RPBE, BEEF-vdW and r²SCAN+rVV10 single points on a slab in VASP, 5 runs (56 atoms): 3,254 to 8,704 s each on 16 vCPUs (AMD EPYC, Intel Xeon).", "rev-vdW-DF2 test for spin in VASP, 5 runs (56 atoms): 3,236 to 11,166 s each on 16 vCPUs (AMD EPYC).", "rev-vdW-DF2 relaxation of a molecule, and its single points in four functionals, in VASP, 2 runs (2 atoms): 132 to 291 s each on 16 vCPUs (AMD EPYC, Intel Xeon)."]}